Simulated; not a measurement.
{"formula": "NiCo5O12", "space_group": "P-1", "property": "electric field gradients and quadrupole couplings", "method": {"name": "r²SCAN+U+rVV10 (U = 2.4 eV on Ni and 2.3 eV on Co)", "program": "our DFT code", "known_error": "In our tests on 74 crystals, none a known magnet or with a U, 83 quadrupole couplings lay typically 10% from the measured ones, but small ones can be far off, and in four salts with nearly degenerate d orbitals Fe's Mössbauer splittings were mostly 1.6 to 3 times too large."}, "notes": ["The gradients are for atoms at rest. Vzz is the tensor's principal value of largest size. A coupling is the size of eQVzz/h, for the isotope's tabulated quadrupole moment Q (Stone, IAEA, INDC(NDS)-0833, 2021). A site's number counts its element's sites in the structure's order.", "The gradient at Ni is less sure than the known error says. In our repeats of gradients over 0.3 × 10²¹ V/m² that passed our other checks, our DFT code's and VASP's sizes differed by over a quarter at 17 of 48 sites of Ni and 12 of 44 of Ir, against 4% of all others.", "The gradients are those of the magnetic state, whose order, uneven filling of the orbitals or slight distortion can give a site a gradient or an asymmetry that the structure's symmetry forbids. Where it makes a site's atoms differ, the largest is given. An NQR line leaves out the hyperfine field of that order, which would split it.", "The remaining notes are on the crystal's structure and ground state.", "The crystal's structure is within 0.1 Å of space group C2/m.", "In our tests on oxides, the gap in r²SCAN with a U missed measured ones by 0.5 eV on average, and was about as often too wide as too narrow.", "r²SCAN+U+rVV10 can choose the wrong magnetic order, or give one to a crystal that really has none.", "With a U, an order of the d orbitals can distort a crystal far more than it really does."], "caution": "The crystal's structure or ground state is in some doubt; see the notes after the results.", "values": {"sites": {"Ni": {"Vzz_1e21_V_per_m2": -2.84, "asymmetry": 0.19, "isotope": "61Ni", "quadrupole_coupling_size_MHz": 11.1, "highest_NQR_line_MHz": 5.59}, "Co1": {"Vzz_1e21_V_per_m2": 12.7, "asymmetry": 0.74, "Vzz_axis": "at 58° to its shortest bond (to O)", "isotope": "59Co", "quadrupole_coupling_size_MHz": 129, "highest_NQR_line_MHz": 25.9}, "Co2": {"Vzz_1e21_V_per_m2": 13.3, "asymmetry": 0.35, "Vzz_axis": "at 59° to its shortest bond (to O)", "isotope": "59Co", "quadrupole_coupling_size_MHz": 135, "highest_NQR_line_MHz": 28.6}, "Co3": {"Vzz_1e21_V_per_m2": 12.7, "asymmetry": 0.73, "Vzz_axis": "at 58° to its shortest bond (to O)", "isotope": "59Co", "quadrupole_coupling_size_MHz": 129, "highest_NQR_line_MHz": 26.0}, "O1": {"Vzz_1e21_V_per_m2": -2.5, "asymmetry": 0.05, "isotope": "17O", "quadrupole_coupling_size_MHz": 1.55, "highest_NQR_line_MHz": 0.464}, "O2": {"Vzz_1e21_V_per_m2": -3.39, "asymmetry": 0.5, "isotope": "17O", "quadrupole_coupling_size_MHz": 2.1, "highest_NQR_line_MHz": 0.602}, "O3": {"Vzz_1e21_V_per_m2": -3.11, "asymmetry": 0.63, "isotope": "17O", "quadrupole_coupling_size_MHz": 1.92, "highest_NQR_line_MHz": 0.541}, "O4": {"Vzz_1e21_V_per_m2": -3.39, "asymmetry": 0.5, "isotope": "17O", "quadrupole_coupling_size_MHz": 2.1, "highest_NQR_line_MHz": 0.602}, "O5": {"Vzz_1e21_V_per_m2": -2.5, "asymmetry": 0.06, "isotope": "17O", "quadrupole_coupling_size_MHz": 1.55, "highest_NQR_line_MHz": 0.463}, "O6": {"Vzz_1e21_V_per_m2": -2.49, "asymmetry": 0.06, "isotope": "17O", "quadrupole_coupling_size_MHz": 1.54, "highest_NQR_line_MHz": 0.462}}}, "structure": {"cell": {"a": 4.837, "b": 4.837, "c": 8.832, "alpha": 79.57, "beta": 84.75, "gamma": 60.48}, "sites": [["Ni", "1a", 0, 0, 0], ["Co", "1g", 0, 0.5, 0.5], ["Co", "2i", 0.3335, 0.3335, 0], ["Co", "2i", 0.3333, 0.8334, 0.5], ["O", "2i", 0.0002, 0.8689, 0.3927], ["O", "2i", 0.0005, 0.7025, 0.8932], ["O", "2i", 0.3302, 0.6339, 0.1076], ["O", "2i", 0.3331, 0.0351, 0.8932], ["O", "2i", 0.333, 0.4645, 0.6074], ["O", "2i", 0.3336, 0.2022, 0.3926]], "relaxed_in": "r²SCAN+U+rVV10 (U = 2.4 eV on Ni and 2.3 eV on Co)", "starting_structure": "a calculated one from the Materials Project"}, "ground_state": {"method": "r²SCAN+U+rVV10", "program": "our DFT code", "energy_above_hull_meV_per_atom": 193, "magnetic_order": "antiferromagnetic"}, "notes_on_the_results": {"notes": ["By Löwdin's projections, Co1's d orbitals hold 7.06 electrons, and dxy + dx²−y² − (dxz + dyz)/2 − dz² is +0.34, with z along the axis of Vzz; Co2's d orbitals hold 7.06 electrons, and dxy + dx²−y² − (dxz + dyz)/2 − dz² is +0.35, with z along the axis of Vzz; Co3's d orbitals hold 7.06 electrons, and dxy + dx²−y² − (dxz + dyz)/2 − dz² is +0.34, with z along the axis of Vzz. These counts move charge from anions to cations, so they compare only between sites with like neighbours, and to about 0.03 electron. A positive imbalance makes Vzz more positive, but uneven p orbitals, which aren't counted, often outweigh it.", "The remaining notes are on the crystal's structure and ground state.", "The crystal's relaxation began in space group C2/m with 18 atoms in the primitive cell, and didn't keep that symmetry.", "The electrons with a U may settle in several states, and this is the lowest that a search found in this cell."]}, "run_times": {"this_property": ["Our DFT code, r²SCAN+U+rVV10 single point with electric field gradients (36 atoms, 128 k-points, spin-polarised): 78 s on 16 vCPUs (AMD EPYC).", "Our DFT code, r²SCAN+U+rVV10 single point (36 atoms, 128 k-points, spin-polarised): 1.9 min on 16 vCPUs (AMD EPYC).", "Together these used 51 vCPU-minutes."]}}